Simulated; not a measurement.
{"formula": "CaPd5P2", "space_group": "Immm", "property": "optical response and colour of a metal", "method": {"name": "r²SCAN", "program": "dft", "known_error": "In our tests on 21 metals, its reflectance near 633 nm missed the measured one by 4 percentage points in the median, but by 19 to 28 in copper, TiN and AuAl₂, and in an earlier test by 38 in VN."}, "notes": ["The spectrum is that of independent particles, without local fields or spin–orbit coupling. The free electrons' damping isn't calculated, but taken as 0.1 eV. The transitions between bands are smeared by 0.1 eV, and their lifetimes, which would smooth peaks and dips, are left out.", "A reflectance is a flat surface's at normal incidence, and the colour is that of its mirror reflection in daylight. They and ε are means over polarisations. The film is free-standing and has that mean ε, and the sunlight is AM1.5G. The sphere is far smaller than the wavelength, and a value for a range is a mean over photon energy.", "The lowest plasmon is taken as the first energy at which ε₁ rises through zero with an ε₂ under 2, or under 5 if that zero is sharp. The strongest peak of energy loss can lie far higher. Over 8 eV ε₁ often grazes zero, so the plasmon can be many eV wide, and another zero could have counted. Its energy hasn't been tested against measurement."], "values": {"unscreened_plasma_energy_of_free_electrons_eV": 3.29, "least_unscreened_plasma_energy_over_polarisations_eV": 2.91, "polarisation_of_plasmon_and_onset": "along b", "lowest_plasmon_eV": 15.39, "interband_onset_eV": null, "reflectance_percent": {"450 nm": 43, "550 nm": 48, "633 nm": 49, "650 nm": 50}, "permittivity_at_633_nm": {"ε1": -1.1, "ε2": 14}, "interband_ε2": {"0.5 eV": 84, "0.75 eV": 41, "1 eV": 24, "1.25 eV": 17, "1.5 eV": 15, "2 eV": 13, "3 eV": 8.8, "5 eV": 6.2}, "plasmonic_quality_−ε1/ε2_at_633_nm": 0.08, "colour_CIELAB": {"L*": 75, "a*": -1, "b*": 5, "C*": 5}, "sunlight_absorbed_by_an_opaque_piece_percent": 44, "daylight_through_a_10_nm_film_percent": 34, "width_of_hyperbolic_range_eV": 0.0, "absorption_of_a_small_sphere_in_water_um2_per_um3": {"400 to 700 nm": 22, "700 to 1350 nm": 7.6}, "mean_interband_ε2_from_800_to_2500_nm": 31}, "structure": {"cell": {"a": 4.043, "b": 6.951, "c": 9.356}, "sites": [["Ca", "2a", 0, 0, 0], ["Pd", "2d", 0.5, 0, 0.5], ["Pd", "8l", 0, 0.198, 0.3452], ["P", "4j", 0.5, 0, 0.2525]], "relaxed_in": "r²SCAN", "starting_structure": "a calculated one from the Open Quantum Materials Database"}, "ground_state": {"method": "r²SCAN", "program": "dft", "energy_above_hull_meV_per_atom": 47, "magnetic_order": "none"}, "notes_on_the_results": {"notes": ["The free electrons' plasma energy is 3.29 eV (2.9 along a, 3.9 along b and 2.9 along c). The plasmon is given for light polarised along b, where the crystal conducts best. That polarisation's ε₁ first rises through zero at 3.09 eV, but with an ε₂ of 9.5 that is too damped to count as a plasmon. The lowest zero that is sharp, or has little loss, is the plasmon at 15.39 eV.", "For light polarised along b, the ε₂ of the transitions between bands is already over 1 at 0.3 eV, the lowest energy that is looked at, so no onset is given. A clear window, in which it stays under 1 just above the plasmon, is looked for only where the plasmon lies under 5 eV.", "At 633 nm, by axis, ε is 2.4 + 13i along a, −4.1 + 15i along b and −1.4 + 13i along c. Depending on the polarisation, it reflects 43% along a, 55% along b and 49% along c, a contrast of 12 points.", "The absorption of a small sphere of it in water has no strong, clear peak between 0.5 and 5 eV, but rises to 55 μm² per μm³ by 5 eV. The sphere's plasmon needs ε₁ near −3.5 and a small ε₂.", "From 1.16 eV to 4.49 eV, ε₁ is negative for one polarisation and positive for another, and that is the widest of several such stretches. But to count as hyperbolic it has to be larger in size than ε₂ in both, and no such range is 0.05 eV wide. Within that stretch it comes nearest at 3.55 eV, where ε is 2.4 + 8.4i along a, −2.7 + 9.3i along b and 0.87 + 6.6i along c."]}, "run_times": {"this_property": ["r²SCAN single point with independent-particle optics (8 atoms, 540 k-points, 270-point k-mesh for the optics, 126 bands, k·p interpolation between the k-points): 83 s on 4 vCPUs (AMD EPYC)."]}}